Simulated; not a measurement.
{"formula": "Y5Se", "space_group": "Cm", "property": "electric field gradients and quadrupole couplings", "method": {"name": "r²SCAN", "program": "dft", "known_error": "In our tests on 74 crystals, none a known magnet or with a U, 83 quadrupole couplings lay typically 10% from the measured ones, but small ones can be far off, and in four salts with nearly degenerate d orbitals Fe's Mössbauer splittings were mostly 1.6 to 3 times too large."}, "notes": ["The gradients are for atoms at rest. Vzz is the tensor's principal value of largest size. A site's number counts its element's sites in the structure's order.", "The gradients are those of the magnetic state, whose order, uneven filling of the orbitals or slight distortion can give a site a gradient or an asymmetry that the structure's symmetry forbids. Where it makes a site's atoms differ, the largest is given.", "The remaining notes are on the crystal's structure and ground state.", "r²SCAN can give a metal moments that are too large, or that the real one lacks, and can choose the wrong order."], "caution": "Some of these results are doubtful; see the notes after them.", "values": {"sites": {"Y1": {"Vzz_1e21_V_per_m2": -0.72, "asymmetry": 0.25}, "Y2": {"Vzz_1e21_V_per_m2": 3.59, "asymmetry": 0.7}, "Y3": {"Vzz_1e21_V_per_m2": 1.77, "asymmetry": 0.81}, "Y4": {"Vzz_1e21_V_per_m2": 3.05, "asymmetry": 0.7}, "Y5": {"Vzz_1e21_V_per_m2": 4.14, "asymmetry": 0.32}, "Se": {"Vzz_1e21_V_per_m2": 6.41, "asymmetry": 0.55, "Vzz_axis": "at 88° to its shortest bond (to Y)"}}}, "structure": {"cell": {"a": 11.842, "b": 3.705, "c": 8.557, "beta": 101.64}, "sites": [["Y", "2a", 0, 0, 0], ["Y", "2a", 0.0677, 0, 0.419], ["Y", "2a", 0.2976, 0, 0.1814], ["Y", "2a", 0.4021, 0, 0.6597], ["Y", "2a", 0.6931, 0, 0.7902], ["Se", "2a", 0.7669, 0, 0.4411]], "relaxed_in": "r²SCAN", "starting_structure": "a calculated one from the Alexandria database"}, "ground_state": {"method": "r²SCAN", "program": "dft", "energy_above_hull_meV_per_atom": 121, "magnetic_order": "ferromagnetic"}, "notes_on_the_results": {"notes": ["By Löwdin's projections, Se's p orbital along the axis of Vzz holds 1.53 electrons, and the two across it 1.56 each on average. These counts move charge from anions to cations, so they compare only between sites with like neighbours, and to about 0.03 electron. In our tests an imbalance of under 0.2 electron followed the gradient poorly.", "At Y1, Y2, Y3, Y4 and Y5, a coarser mesh of k-points may change the gradient by up to a quarter, or by 0.04 × 10²¹ V/m² where it is small.", "Where the asymmetry is near 1, Vzz's sign and axis say little."]}, "run_times": {"this_property": ["r²SCAN single point with electric field gradients, 2 runs (6 atoms, spin-polarised): 93 s (1,152 k-points) and 5.6 min (2,400 k-points) on 16 vCPUs.", "r²SCAN single point (6 atoms, 648 k-points, spin-polarised): 43 s on 16 vCPUs (AMD EPYC).", "Together these used 2.1 vCPU-hours."]}}